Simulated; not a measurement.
{"formula": "CaZrIr2", "space_group": "P4/mmm", "property": "Mössbauer parameters", "of": {"nucleus": "193Ir"}, "method": {"name": "r²SCAN", "program": "dft", "known_error": "These runs use's own PAW data, which differ from the ground state's."}, "notes": ["Spin–orbit coupling is left out, which can move the gradients at and beside Ir. In our tests it moved some heavy elements' by next to nothing, and Bi's in Bi₂Se₃ by over half."], "structure": {"cell": {"a": 3.243, "c": 7.16}, "sites": [["Ca", "1a", 0, 0, 0], ["Zr", "1b", 0, 0, 0.5], ["Ir", "2h", 0.5, 0.5, 0.2823]], "relaxed_in": "r²SCAN", "starting_structure": "a calculated one from the Alexandria database"}, "values": {"sites": {"Ir": {"isomer_shift_mm_per_s": 1.28, "quadrupole_splitting_mm_per_s": 1.15, "Vzz_1e21_V_per_m2": 7.47, "asymmetry": 0, "Vzz_axis": "along c"}}}, "ground_state": {"method": "r²SCAN", "program": "dft", "energy_above_hull_meV_per_atom": 11, "magnetic_order": "none"}, "notes_on_the_results": {"notes": ["The parameters are for atoms at rest. Velocities are for the γ ray of 73 keV. The splitting has the sign of eQVzz, for the ground level's tabulated quadrupole moment Q of +751 mb (Stone, IAEA, INDC(NDS)-0833, 2021).", "By Löwdin's projections in the DFT code, Ir's d orbitals hold 8.12 electrons, and dxy + dx²−y² − (dxz + dyz)/2 − dz² is −0.11, with z along the axis of Vzz. These counts move charge from anions to cations, so they compare only between sites with like neighbours, and to about 0.03 electron. A positive imbalance makes Vzz more positive, but uneven p orbitals, which aren't counted, often outweigh it.", "The isomer shift is against Ir metal, from the density at the nucleus by a straight line that is fitted to the measured shifts of 7 sites. So few sites make the known error itself unsure, and five of them are complex ions, which we calculated in salts of our own choice."]}, "run_times": {"this_property": ["r²SCAN single point with electric field gradients (4 atoms, 12,672 k-points): 31 s on 4 vCPUs (AMD EPYC).", "r²SCAN single point with electric field gradients on a coarser k-mesh as a check (4 atoms, 5,184 k-points): 32 s on 4 vCPUs (Intel Xeon).", "r²SCAN single point (4 atoms, 2,700 k-points): 17 s on 4 vCPUs (AMD EPYC).", "Together these used 5.3 vCPU-minutes."]}}